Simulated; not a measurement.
{"formula": "FeZrF6", "space_group": "Immm", "property": "altermagnetism and spin splitting", "method": {"name": "r²SCAN+U (U = 2.5 eV on Fe)", "program": "dft", "known_error": "Its classing of a given order agreed with a second analysis for all 137 antiferromagnets in our tests, so it is as sure as the calculated order and structure."}, "notes": ["These values belong to the calculated collinear order, which may well not be the real one, and another order would have others.", "The remaining notes are on the crystal's structure and ground state.", "In our tests on five chlorides and bromides, the gap in r²SCAN with a U was up to 1.5 eV too narrow. We have tested no fluoride, whose gap may be several eV too narrow.", "r²SCAN+U can choose the wrong magnetic order, or give one to a crystal that really has none.", "With a U, an order of the d orbitals can distort a crystal far more than it really does."], "values": {"is_altermagnet": false, "largest_spin_moment_within_a_sphere_μB": 3.51}, "structure": {"cell": {"a": 5.681, "b": 5.828, "c": 8.191}, "sites": [["Fe", "2a", 0, 0, 0], ["Zr", "2c", 0.5, 0.5, 0], ["F", "4i", 0, 0, 0.255], ["F", "8n", 0.2492, 0.2553, 0]], "relaxed_in": "r²SCAN+U (U = 2.5 eV on Fe)", "starting_structure": "a calculated one from the Materials Project"}, "ground_state": {"method": "r²SCAN+U", "program": "dft", "energy_above_hull_meV_per_atom": 22, "magnetic_order": "antiferromagnetic"}, "notes_on_the_results": {"notes": ["In the calculated order, spins are opposed in all of the Fe–Fe pairs at 5.68 Å and in half at 5.77 Å. The real crystal's pattern can be another.", "It isn't an altermagnet, since a translation takes one spin's atoms to the other's, which makes the two spins' bands the same at every k-point. None of the orders that were searched is one.", "The remaining notes are on the crystal's structure and ground state.", "The crystal's relaxation began in space group Fm-3m with 8 atoms in the primitive cell, and didn't keep that symmetry."]}}